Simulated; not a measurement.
{"formula": "AuZn", "space_group": "Pm-3m", "property": "relaxed structure and formation energy", "method": {"name": "r²SCAN", "program": "dft", "known_error": "On alloys and other crystals with few anions or none in our tests, it missed measured formation enthalpies by 0.05 eV per atom and volumes by 1.5% on average. Its competing phases and elements may have used any of our builds. Put on one zero, their energies agreed within 0.13 meV per atom in nine of ten, but about one magnetic run in fifty ended in another state."}, "notes": ["A learned potential took the relaxation's first steps, and DFT finished it. No distortion of lower symmetry was looked for, except any that an order of spins or orbitals brings, so the crystal may be unstable against one.", "The values with spin–orbit coupling rest on a further run, with no atom moved. All the others leave it out.", "The hull is built from a list of measured and predicted phases of these elements, in the same method. Most of those were relaxed by a learned potential and then loosely by DFT, which in a few left the potential's cell as it was.", "In our tests the cohesive energies of 22 transition metals missed by 0.4 eV per atom on average, and a compound carries its elements' errors in proportion.", "The states at the Fermi level are averaged over about 0.1 eV.", "The formation energy is relative to fcc Au and hcp Zn.", "A real form can lie above another if it is made at high pressure or temperature. DFT can also misrank two forms, as r²SCAN puts rutile above anatase, and hcp Co above bcc."], "structure": {"cell": {"a": 3.148}, "sites": [["Au", "1a", 0, 0, 0], ["Zn", "1b", 0.5, 0.5, 0.5]], "relaxed_in": "r²SCAN", "before_relaxation": {"source": "a calculated one from the Open Quantum Materials Database", "space_group": "Pmma", "cell": {"a": 4.599, "b": 2.983, "c": 4.728}, "sites": [["Au", "2e", 0.25, 0, 0.2057], ["Zn", "2f", 0.25, 0.5, 0.6997]]}}, "values": {"formation_energy_eV_per_atom": -0.222, "energy_above_hull_meV_per_atom": 10, "cohesive_energy_eV_per_atom": 2.67, "band_gap_eV": 0.0, "states_at_fermi_level_per_eV_per_atom": 0.23, "unenhanced_sommerfeld_coefficient_mJ_per_K2_per_mol_of_atoms": 0.54, "density_g_per_cm3": 13.96, "volume_Å3_per_atom": 15.6, "magnetic_order": "none", "formation_energy_with_spin_orbit_eV_per_atom": -0.229, "band_gap_with_spin_orbit_eV": 0.0, "states_at_fermi_level_with_spin_orbit_per_eV_per_atom": 0.23, "dimensions_of_bonding": 3, "is_polar": false, "nearest_neighbours_Å": {"Au–Zn": 2.73}, "neighbours": {"Au": "8 Zn at 2.73 Å and 6 Au at 3.15 Å", "Zn": "8 Au at 2.73 Å and 6 Zn at 3.15 Å"}, "lowest_mixture_of_other_formulas": [{"formula": "Au6Zn5", "space_group": "P6_3/mcm", "share_of_atoms": 0.688, "formation_energy_eV_per_atom": -0.199, "structure_is_by_analogy": true}, {"formula": "Au2Zn3", "space_group": "Cmcm", "share_of_atoms": 0.312, "formation_energy_eV_per_atom": -0.211, "structure_is_from": "Alexandria"}], "energy_above_that_mixture_meV_per_atom": -19}, "measured": ["Measured at an unlisted temperature: a = 3.147 Å (Matsuo et al., Transactions of the Japan Institute of Metals, 1981; COD 1510322). The relaxed volume is 0.1% larger.", "The measured bulk modulus is 138.4 GPa (quoted by Alsalmi et al., Physical Review Materials, 2018).", "The measured melting point is 1031 K, at 48.5 at.% Zn (assessed by the Alloy Phase Diagram Program).", "The measured elastic constants are C₁₁ = 147.4 GPa and C₁₂ = 133.9 GPa (quoted by Alsalmi et al., Physical Review Materials, 2018).", "The measured elastic constant C₄₄ is 66.6 GPa, extrapolated linearly from the cubic phase above its transition, for 0 K, by resonant ultrasound spectroscopy, on a single crystal (Darling et al., arXiv:cond-mat/0108168, 2001).", "Measured: band gap 0 eV (CsCl type, a metal, no gap).", "Measured: formation enthalpy -46.1 kJ/mol (298 K).", "Measured: formation enthalpy -46.1 kJ/mol, or -0.239 eV/atom (298 K).", "Measured: volume 15.58 Å³/atom (diffraction).", "Measured: volume 16.23 Å³/atom (diffraction).", "Measured: volume 15.48 Å³/atom (diffraction)."], "notes_on_the_results": {"notes": ["The crystal's relaxation began in space group Pmma with 4 atoms in the primitive cell, and ended within 0.03 Å of the higher symmetry of space group Pm-3m.", "The crystal lies 10 meV per atom above another structure of this formula, one built by analogy with a form of AuBe, in space group P2_13. That structure has a formation energy of −0.232 eV per atom and 15.9 Å³ per atom, and is listed with 8 atoms in its primitive cell. On its own mesh of k-points, that structure's gap is zero in r²SCAN.", "The relaxed crystal is itself among the listed phases, one from the Materials Project, and the Materials Project or the COD lists a sample in its space group.", "No lower state came from starting with parallel spins."]}, "run_times": {"relaxation_and_ground_state": ["The learned potential PET-MAD, first guess at the structure, which DFT may not use (4 atoms): 12 s on 4 vCPUs (Intel Xeon).", "r²SCAN single point, 8 runs: from 5 s (2 atoms, 250 k-points, spin-polarised) to 12 s (4 atoms, 480 k-points, spin-polarised, light settings) on 4 vCPUs (Intel Xeon), summing to 55 s.", "r²SCAN relaxation, 4 runs: from 12 s (2 atoms, 6,912 k-points, 4 steps) to 36 s (4 atoms, 600 k-points, 13 steps) on 4 vCPUs (Intel Xeon), summing to 80 s.", "r²SCAN relaxation (4 atoms, 3,300 k-points, 12 steps): 33 s on 16 vCPUs (Intel Xeon).", "r²SCAN single point with band energies (2 atoms, 1,372 k-points, bands at 231 k-points): 5 s on 4 vCPUs (Intel Xeon).", "r²SCAN single point with density of states (2 atoms, 4,394 k-points): 8 s on 4 vCPUs (Intel Xeon).", "r²SCAN+SOC single point with density of states (2 atoms, 4,394 k-points): 12 s on 4 vCPUs (Intel Xeon).", "Together these used 20 vCPU-minutes."]}}